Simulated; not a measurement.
{"formula": "NiO2", "space_group": "P-3m1", "property": "doping limits", "method": {"name": "r²SCAN+rVV10 supercells of the charged native defects, at one k-point, corrected for their size, and set against HSE06's band edges", "program": "VASP 6.6.1, with our DFT code for the band edges and the permittivity, and pydefect 0.10.1 for the correction", "known_error": "Where two crystals' limits differed by 0.75 eV or more, the one with the lower value had reached the higher measured carrier density in 26 of 26 p-type pairs, mostly against three oxides, and 36 of 47 n-type ones, and in wide gaps the limits can be too hopeful by 0.7 eV or more."}, "notes": ["A limit is the Fermi level at which the first of these native defects costs nothing, and says nothing of whether a dopant dissolves or is shallow.", "The remaining notes are on the crystal's structure and ground state.", "The gap in r²SCAN+rVV10 is typically 20 to 30% too narrow, by our tests."], "structure": {"cell": {"a": 2.772, "c": 4.335}, "sites": [["Ni", "1a", 0, 0, 0], ["O", "2d", "1/3", "2/3", 0.2168]], "relaxed_in": "r²SCAN+rVV10", "starting_structure": "a calculated one from the Materials Project"}, "values": {"host_band_gap_eV": 2.48, "p_type_limit_above_valence_band_eV": 1.28, "n_type_limit_below_conduction_band_eV": -1.13, "growth_for_these_limits": "the only one that competing phases leave"}, "ground_state": {"method": "r²SCAN+rVV10", "program": "our DFT code", "energy_above_hull_meV_per_atom": 19, "magnetic_order": "none"}, "notes_on_the_results": {"notes": ["The limits are from vacancies of Ni and O; interstitial Ni and O; the antisites O on Ni and Ni on O. Net charges are in brackets, with any spin. With its electrons paired, each is taken at its usual charges, or, if it has none, at growing charges of both signs, up to one that is too great for it, and beyond 4 only as far as its ions' full charges lead. Unpaired electrons are tried where one of those states has a level for them. A listed state needn't be the defect's stable one anywhere in the gap, and at a high charge may include carriers that the host traps beside it. High spins are tried on an added Ni atom, but seldom on those around a defect. The supercell has 72 atoms, and its images lie 9.6 Å apart. There, at one mean-value k-point, away from Γ, VASP relaxed 63 defect structures with PBEsol, and then, with r²SCAN+rVV10, each defect's best at each charge that it held. A relaxation stops, often at its first step in the second functional, once it is predicted to gain under 4 meV more in the first or 8 meV in the second, and that gain is counted. One that runs out of steps may have up to 50 meV left. The size correction (after Kumagai and Oba) uses a static permittivity of 4.5 to 17.9 by axis.", "Aligned by the mean electrostatic potential, HSE06's valence-band top lies 0.80 eV below r²SCAN+rVV10's, and its conduction-band bottom 0.49 eV above r²SCAN+rVV10's, whose gap is 1.19 eV with the supercell's settings. In compounds of Ni, HSE06's gap may err either way, and the limits with it, which we haven't checked. The chemical potentials are bounded by the crystal's competing phases, calculated in our DFT code with r²SCAN+rVV10 at 0 K, and by O₂ at 1000 K and 1 bar, with free energies from CODATA and the NIST-JANAF tables. Any lower form of its own formula is ignored. These energies put the crystal 8 meV per atom above its competing phases of other formulas, which is within the functional's error, so it is taken as level with them, which narrows the chemical potentials' range or fixes them.", "p-type limit: 1.28 eV, counted from the valence-band top into the gap. With the Fermi level there, interstitial Ni (2+, spin 1) costs nothing. This is with chemical potentials, counted from the elements at 0 K, of −2.81 eV for Ni and 0.00 eV for O, in equilibrium with solid Ni₂O₃ (structure by analogy). By these energies the crystal can't form from O₂ at 1000 K and 1 bar (−1.10 eV for O). The limit depends on how stable solid Ni₂O₃ really is, for which only a predicted structure was used.", "In that growth, with the Fermi level at the valence-band top, the formation energies, in the order in which the donors would pin it, are −2.55 eV for interstitial Ni (2+, spin 1), −3.47 eV for interstitial Ni (4+), −0.09 eV for interstitial Ni (+, spin 1/2), 0.85 eV for Ni on O (2+, spin 1), 1.52 eV for Ni on O (3+, spin 5/2) and 2.29 eV for Ni on O (+, spin 1/2). Where a defect costs more at a greater charge, by these energies it never takes that charge with the Fermi level in the gap. Interstitial Ni (2+, spin 1) has 6 O at 2.01 Å and 2 Ni at 2.44 Å.", "n-type limit: −1.13 eV, counted from the conduction-band bottom into the gap, and so inside the band. Only with the Fermi level there would O on Ni (4−) cost nothing. This is in the same growth. The limit depends on how stable solid Ni₂O₃ really is, for which only a predicted structure was used.", "In that growth, with the Fermi level at the conduction-band bottom, the formation energies, in the order in which the acceptors would pin it, are 4.51 eV for O on Ni (4−), 3.55 eV for the Ni vacancy (2−, spin 1), 3.66 eV for interstitial O (2−), 4.05 eV for O on Ni (2−), 3.89 eV for the Ni vacancy (−, spin 3/2), 4.32 eV for O on Ni (−, spin 1/2) and 4.68 eV for interstitial O (−, spin 1/2). Where a defect costs more at a greater charge, by these energies it never takes that charge with the Fermi level in the gap. O on Ni (4−) has 1 O at 1.28 Å, where Ni had 6 O at 1.86 Å (of which 5 O are now 2.26 to 3.44 Å away), and lies 1.6 Å off the site.", "The O vacancy (2+), the O vacancy (+), interstitial Ni (3+), O on Ni (2+), O on Ni (+) and Ni on O (4+) are left out, since each doesn't hold that charge here, and takes electrons from the valence band or from distant atoms. The Ni vacancy (4−), the Ni vacancy (3−), O on Ni (6−), O on Ni (3−), O on Ni (5−), Ni on O (2−) and Ni on O (−) are left out, since each doesn't hold that charge here, and gives electrons to the conduction band or to distant atoms. Whether a defect holds a charge was tested only in PBEsol or r²SCAN, so a state that is left out might be held with the Fermi level between r²SCAN's band edge and HSE06's. The n-type limit lies beyond r²SCAN's own band edge, so such a state could pin the Fermi level sooner. A hole or an electron in a wide orbital that is made of a band's own states is taken to move with that band's edge from r²SCAN to HSE06. The formation energies above include that change, which is 0.49 eV for interstitial Ni (+, spin 1/2), 0.80 eV for Ni on O (3+, spin 5/2), 0.98 eV for interstitial O (−, spin 1/2) and 0.98 eV for O on Ni (4−). Far inside a band, a charge state that wasn't calculated can form first. So may one that the defect doesn't hold at the band's edge. Such a limit can therefore be too hopeful, by up to about 1 eV."]}, "run_times": {"this_property": ["Our DFT code, r²SCAN single point, 2 runs (3 atoms): 4 s (384 k-points) and 4 s (1,521 k-points) on 4 vCPUs (AMD EPYC).", "Our DFT code, r²SCAN single point with band energies, 3 runs (3 atoms): from 4 s (384 k-points, bands at 256 k-points) to 4 s (756 k-points, bands at 4 k-points) on 4 vCPUs (AMD EPYC), summing to 12 s.", "Our DFT code, HSE06 single point with band energies (3 atoms, 600 k-points, bands at 5 k-points): 29 s on 16 vCPUs (AMD EPYC).", "Our DFT code, r²SCAN DFPT Γ-point phonons, permittivity and Born charges with their ground state (3 atoms, 847 k-points, further k-points of its own for the field's response): 17 s on 4 vCPUs (AMD EPYC).", "pydefect, finite-size charge corrections, 83 runs: 2 to 4 s each on 4 vCPUs, summing to 3.0 min.", "Its runs, timed or not, include those on the perfect crystal, and any on an element, but not those behind its hull of competing phases."]}}